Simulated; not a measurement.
{"formula": "RbOH·H2O", "space_group": "Cmc2_1", "property": "piezoelectric response", "method": {"name": "r²SCAN, from the Berry phases and stresses of strained cells, the Born charges and the vibrations at Γ, at 0 K", "program": "dft", "known_error": "In our tests of r²SCAN on three crystals like wurtzite, d₃₃ was 2 to 20% from the measured one, and a soft crystal's coefficients, or those whose electrons' and atoms' parts largely cancel, can be much further off."}, "notes": ["The H nuclei's zero-point motion is left out, and can change the response greatly where a hydrogen bond is short or a group of atoms turns easily.", "The coefficients are the independent ones of one domain, in Voigt's notation, with x along a and y in the plane of a and b. e is for a held strain, and d for a free crystal. Both change sign in the inverted crystal.", "The remaining notes are on the crystal's structure and ground state.", "The gap in r²SCAN is typically 20 to 30% too narrow, by our tests."], "caution": "Some of these results are doubtful; see the notes after them.", "structure": {"cell": {"a": 4.225, "b": 10.909, "c": 5.973}, "sites": [["Rb", "4a", 0, 0.1526, 0], ["O", "4a", 0, 0.1592, 0.4905], ["O", "4a", 0, 0.4666, 0.1015], ["H", "4a", 0, 0.4892, 0.2582], ["H", "8b", 0.1914, 0.1088, 0.5355]], "relaxed_in": "r²SCAN", "starting_structure": "a calculated one from the Materials Project"}, "values": {"largest_longitudinal_e_C_per_m2": 0.18, "largest_longitudinal_d_pC_per_N": 4.5, "largest_shear_d_pC_per_N": 6.8, "size_of_hydrostatic_d_pC_per_N": null, "largest_longitudinal_g_mV_m_per_N": 94.7, "largest_thickness_coupling_k2_percent": 1.4, "largest_shear_thickness_coupling_k2_percent": 1.5, "largest_clamped_film_e31f_C_per_m2": 0.23, "largest_harvesting_figure_GPa": 1.2, "e_C_per_m2": {"e15": -0.04, "e24": -0.04, "e31": 0.2, "e32": 0.08, "e33": -0.18}, "d_pC_per_N": {"d15": -6.6, "d24": -4.7, "d31": 4.6, "d32": -0.3, "d33": -4.5}, "elastic_constants_GPa": {"C11": 54.3, "C12": 29.1, "C13": 10.0, "C22": 31.7, "C23": 10.6, "C33": 48.8, "C44": 8.7, "C55": 6.2, "C66": 22.3}}, "ground_state": {"method": "r²SCAN", "program": "dft", "energy_above_hull_meV_per_atom": 0, "magnetic_order": "none"}, "notes_on_the_results": {"notes": ["The longitudinal e is largest in size along c, at −0.18 C/m². Of that, −0.14 comes from the electrons with the atoms held, and −0.04 from the atoms' shifts.", "A plate's most nearly longitudinal thickness vibration has a coupling k² of up to 1.4%, with the plate's normal along c. Along it, the static permittivity with the cell held is 5.1, and the stiffness against stretching is 49 GPa. A shear thickness vibration's k² is up to 1.5%, with the normal along (x, y, z) = (0.65, 0.00, 0.76). Its motion is along (x, y, z) = (0.79, 0.00, −0.61), with an e of 0.13 C/m² in size and a stiffness at zero field of 20.4 GPa. The static permittivity along that normal is 6.4.", "In a film that its substrate holds in the plane, the transverse coefficient e₃₁,f, which is the charge on its faces for a stretch in the plane, is up to 0.23 C/m² in size, with the film's normal along c. With that normal, e₃₁,f is +0.23 C/m² for a stretch along (x, y, z) = (1.00, 0.00, 0.00), against +0.11 for one across that. Of the +0.23, +0.02 comes from the electrons with the atoms held, and +0.21 from the atoms' shifts, to which the vibration at 96 cm⁻¹ (82% O and 12% Rb, by kinetic energy) gives +0.23. The harvesting figure e₃₁,f²/ε is up to 1.2 GPa, with the normal along c, where the film's relative permittivity is 5.2.", "In size, the largest longitudinal d is 4.5 pC/N, along c. The largest voltage coefficient g of a plate with electrodes on its faces, which is d over the free crystal's permittivity, both along its normal, is 94.7 mV m/N, along c. The largest shear coefficient of any cut is 6.8 pC/N in size, with the field along (x, y, z) = (0.89, 0.00, 0.46), and the shear in a plane that contains the field. The hydrostatic coefficient is too unsure to count as a result, since a small error in the forces would change it by more than a quarter. For a field along the polar axis, in whichever sense gives the larger result, the least of the three principal strain coefficients is −4.5 pC/N.", "Those oversensitive figures came out as follows: the hydrostatic coefficient 0.2 pC/N."]}, "run_times": {"this_property": ["r²SCAN DFPT Γ-point phonons, permittivity and Born charges with their ground state (12 atoms, 80 k-points, further k-points of its own for the field's response): 17 s on 16 vCPUs (AMD EPYC).", "r²SCAN single point with Berry-phase polarisation, 7 runs (12 atoms, 180 k-points): 9 to 12 s each on 4 vCPUs (AMD EPYC), summing to 74 s.", "Together these used 9.5 vCPU-minutes."]}}